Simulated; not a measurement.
{"formula": "AgCu2NbSe4", "space_group": "P-42m", "property": "band gap", "method": {"name": "HSE06, without phonons or spin–orbit coupling, but for the values that name the coupling", "program": "dft", "known_error": "In our tests on nine compounds of Cu with an early transition metal, HSE06 was usually too wide, by 0.3 eV on average, and in two such oxides of Ag it was within 0.25."}, "structure": {"cell": {"a": 5.649, "c": 6.034}, "sites": [["Ag", "1a", 0, 0, 0], ["Cu", "2f", 0.5, 0, 0.5], ["Nb", "1c", 0, 0, 0.5], ["Se", "4n", 0.2566, 0.2566, 0.274]], "relaxed_in": "r²SCAN+rVV10", "starting_structure": "a calculated one, made by putting other elements into a structure from the Materials Project or the Crystallography Open Database and relaxing it with the learned potential PET-OMat"}, "values": {"band_gap_eV": 2.02, "gap_type": "indirect", "valence_top_at": "A", "conduction_bottom_at": "Z", "least_direct_gap_eV": 2.68, "least_direct_gap_at": "X", "band_gap_with_spin_orbit_eV": 1.99}, "ground_state": {"method": "r²SCAN+rVV10", "program": "dft", "energy_above_hull_meV_per_atom": 0, "band_gap_eV": 1.4, "magnetic_order": "none"}, "notes_on_the_results": {"notes": ["The gap with spin–orbit coupling is HSE06's, less the 0.03 eV that the coupling takes from the gap in r²SCAN on this structure."]}, "run_times": {"this_property": ["HSE06 single point with band energies (8 atoms, 5×5×5 k-mesh, bands at 9 k-points): 42 s on 16 vCPUs (AMD EPYC).", "r²SCAN single point, 2 runs (8 atoms): 7 s (48 k-points) and 19 s (192 k-points) on 4 vCPUs (AMD EPYC).", "r²SCAN single point with band energies, 2 runs (8 atoms, 48 k-points): 14 s (bands at 20 k-points) and 38 s (bands at 41 k-points) on 4 vCPUs.", "r²SCAN+SOC single point with band energies (8 atoms, 48 k-points, with a search for the band edges over many further k-points): 31 s on 16 vCPUs (AMD EPYC).", "Together these used 25 vCPU-minutes.", "Of these, the runs added for a study of the band edges with spin–orbit coupling (methods run: r²SCAN, r²SCAN+SOC) used 13 vCPU-minutes.", "A calculation may also rest on runs that weren't added for it."]}}